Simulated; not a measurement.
{"formula": "YScCr2O8", "space_group": "F222", "property": "band gap", "method": {"name": "HSE06, without phonons or spin–orbit coupling", "program": "dft", "known_error": "In our tests on 44 magnetic insulators of 3d metals, HSE06 missed the measured gap, mostly an edge of absorption, by 0.7 eV on average, and was usually too wide."}, "notes": ["The least direct gap is taken within one spin.", "HSE06's band edges were sought on its k-mesh, at points where the ground state's bands lie at or near their edges, and where its own levels pointed to a narrower gap. So a place that symmetry doesn't fix is usually taken from those bands, and is only rough.", "HSE06 can hold up moments and open a false gap in a compound that is really a metal, as many with one d electron or a mixed valence are.", "Coordinates of k are in the reciprocal axes of the conventional cell.", "The remaining notes are on the crystal's structure and ground state.", "r²SCAN+U can choose the wrong magnetic order, or give one to a crystal that really has none.", "With a U, an order of the d orbitals can distort a crystal far more than it really does."], "structure": {"cell": {"a": 6.14, "b": 9.797, "c": 9.885}, "sites": [["Y", "4a", 0, 0, 0], ["Sc", "4d", 0.25, 0.25, 0.75], ["Cr", "4b", 0, 0, 0.5], ["Cr", "4c", 0.25, 0.25, 0.25], ["O", "16k", 0.0681, 0.1561, 0.1625], ["O", "16k", 0.1722, 0.0942, 0.5969]], "relaxed_in": "r²SCAN+U (U = 1 eV on Cr)", "starting_structure": "a calculated one from the Alexandria database"}, "values": {"band_gap_eV": 1.77, "gap_type": "indirect", "valence_top_at": "near k = (0.44, 1, 0)", "conduction_bottom_at": "Γ", "least_direct_gap_eV": 2.18, "least_direct_gap_at": "near k = (0, 0, 0.22)", "sizes_of_the_largest_moments_within_atomic_spheres_μB": {"Cr": 0.8}}, "ground_state": {"method": "r²SCAN+U", "program": "dft", "energy_above_hull_meV_per_atom": 64, "band_gap_eV": 0.29, "magnetic_order": "ferromagnetic"}, "notes_on_the_results": {"notes": ["Both edges belong to the majority spin.", "The remaining notes are on the crystal's structure and ground state.", "The crystal's structure is within 0.1 Å of space group I-4m2.", "The crystal's relaxation began in space group I-4m2 with 12 atoms in the primitive cell, and didn't keep that symmetry."]}, "run_times": {"this_property": ["HSE06 single point with band energies, 2 runs (12 atoms, 45 k-points, spin-polarised): 39 s (bands at 4 k-points) and 40 s (bands at 10 k-points) on 16 vCPUs (AMD EPYC)."]}}